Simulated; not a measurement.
{"formula": "Na2MgCl4", "space_group": "Pbam", "property": "surface energy and band edges", "of": {"face": "(1 0 0)", "termination": "Cl, with Cl at 0.79 Å and Na at 1.06 Å beneath it as cut"}, "method": {"name": "r²SCAN on a slab, with HSE06 for the band edges that are marked so", "program": "dft", "known_error": "In our tests on ten faces, ionisation energies were on average 0.4 eV off in HSE06 and 0.8 in r²SCAN, and up to 1.1 and 1.7 too low (MgO), and seven faces' affinities 0.3 and 0.4 eV off on average, and up to 0.9 and 1.2; the surface energy is untested."}, "notes": ["The band edges are the crystal's own, and leave out the face's states in the gap.", "The cut parts a slightly buckled plane of atoms, and a face that ends in the whole plane can have very different values.", "The cut breaks 17.7 Na–Cl (2.78 to 2.94 Å) bonds per nm², for the two new faces together.", "The slab is bare and stoichiometric. A learned potential (PET-OMat) chose its cut and starting positions, from which r²SCAN relaxed it, with its middle held. A reconstruction may have been missed.", "The remaining notes are on the crystal's structure and ground state.", "The gap of a halide in r²SCAN is typically 25 to 35% too narrow, by our tests."], "caution": "The crystal's structure or ground state is in some doubt; see the notes after the results.", "structure": {"cell": {"a": 6.88, "b": 11.881, "c": 3.799}, "sites": [["Na", "4g", 0.0838, 0.3193, 0], ["Mg", "2b", 0, 0, 0.5], ["Cl", "4g", 0.2373, 0.0443, 0], ["Cl", "4h", 0.1218, 0.8046, 0.5]], "relaxed_in": "r²SCAN", "starting_structure": "a calculated one from the Materials Project", "slab": {"atoms": 42, "thickness_A": 20.6, "surface_cell": {"a": 3.8, "b": 11.88, "gamma": 90.0}}}, "values": {"surface_energy_J_per_m2": 0.37, "ionisation_energy_eV": 7.82, "electron_affinity_eV": 2.02, "ionisation_energy_hse06_eV": 8.39, "electron_affinity_hse06_eV": 1.99, "gap_at_face_eV": 4.74, "filled_surface_states_above_valence_top_eV": 0.75, "empty_surface_states_below_conduction_bottom_eV": 0.31, "tensile_surface_stress_averaged_over_directions_N_per_m": -0.1, "outer_atoms_move_out_from_slab_middle_A": {"Cl": -0.11}}, "ground_state": {"method": "r²SCAN", "program": "dft", "energy_above_hull_meV_per_atom": 8, "magnetic_order": "none"}, "notes_on_the_results": {"notes": ["The remaining notes are on the crystal's structure and ground state.", "Learned potentials relaxed some other structures of this formula and put them higher, and DFT didn't calculate them, so one may still be lower."]}, "run_times": {"this_property": ["The learned potential PET-OMat, first guess at the structure, which DFT may not use (14 atoms): 9 s on 4 vCPUs (AMD EPYC).", "The learned potential PET-OMat, screening and relaxations of candidate slabs, 3 runs (at most 128 atoms): from 50 s (1 face) to 8.8 min (12 faces) on 16 vCPUs, summing to 11 min.", "r²SCAN relaxation in a fixed cell (56 atoms, 6 k-points, cell with vacuum, 5 steps): 24 s on 16 vCPUs (AMD EPYC).", "r²SCAN single point (56 atoms, 6 k-points, cell with vacuum): 3 s on one H100 GPU.", "r²SCAN single point, 2 runs (14 atoms): 6 s (54 k-points) and 12 s (48 k-points) on 4 vCPUs (Intel Xeon 6975P-C).", "r²SCAN relaxation in a fixed cell, 6 runs (cell with vacuum): from 9 s (14 atoms, 15 k-points, 4 steps) to 45 s (84 atoms, 6 k-points, 4 steps) on 16 vCPUs (AMD EPYC), summing to 2.1 min.", "r²SCAN relaxation in a fixed cell (14 atoms, 15 k-points, cell with vacuum, 4 steps): 20 s on 4 vCPUs (AMD EPYC).", "r²SCAN single point, 5 runs (cell with vacuum): from 9 s (56 atoms, 2 k-points) to 31 s (84 atoms, 6 k-points) on 16 vCPUs (AMD EPYC), summing to 85 s.", "r²SCAN single point, 8 runs: from 10 s (14 atoms, 48 k-points) to 37 s (28 atoms, 12 k-points, cell with vacuum) on 4 vCPUs (AMD EPYC), summing to 2.8 min.", "r²SCAN single point with band energies, 4 runs (cell with vacuum): from 19 s (28 atoms, 18 k-points, bands at 26 k-points) to 93 s (84 atoms, 6 k-points, bands at 17 k-points) on 16 vCPUs (AMD EPYC), summing to 3.0 min.", "r²SCAN single point with band energies, 2 runs (14 atoms, bands at 1 k-point): 6 s (20 k-points) and 7 s (30 k-points) on 4 vCPUs (AMD EPYC).", "HSE06 single point with band energies (14 atoms, 20 k-points, bands at 2 k-points): 12 s on 16 vCPUs (AMD EPYC).", "HSE06 single point, 4 runs (cell with vacuum): from 15 s (14 atoms, 8 k-points) to 78 s (28 atoms, 8 k-points) on 16 vCPUs (AMD EPYC), summing to 2.6 min.", "Together these used 5.7 vCPU-hours and 3 s of an H100.", "These runs were for 4 cuts of its faces together."]}}